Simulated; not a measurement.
{"formula": "BiBO3", "space_group": "Pna2_1", "property": "elastic stiffness", "method": {"name": "r²SCAN, from the stresses under strains of about 1% with the atoms relaxed, at 0 K", "program": "dft", "known_error": "In our tests of r²SCAN on semiconductors and insulators without moments, the bulk modulus was typically 6% from the measured one (167 crystals), and the shear modulus 4%, mostly too high (57)."}, "notes": ["The constants are the independent ones, in Voigt's notation, with x along a and y in the plane of a and b.", "The first three moduli are a polycrystal's, as Hill's means of Reuss's and Voigt's bounds, and they give the sound speeds and the Debye temperature. The hydrostatic bulk modulus is a single crystal's, in the limit of zero pressure. The minimum conductivity is Cahill's estimate of what vibrations alone would carry in the same solid fully disordered, at high temperature, and isn't the crystal's.", "An elastically stable crystal can still have unstable vibrations.", "The values leave out spin–orbit coupling.", "The remaining notes are on the crystal's structure and ground state.", "With spin–orbit coupling a gap in r²SCAN is usually too narrow, so it needn't be nearer the real one than the gap without."], "caution": "The crystal's structure or ground state is in some doubt; see the notes after the results.", "structure": {"cell": {"a": 6.281, "b": 5.394, "c": 7.496}, "sites": [["Bi", "4a", 0.1557, 0.0612, 0], ["B", "4a", 0.1199, 0.5655, 0.1742], ["O", "4a", 0.0196, 0.414, 0.5362], ["O", "4a", 0.1507, 0.7607, 0.2919], ["O", "4a", 0.2529, 0.3624, 0.1916]], "relaxed_in": "r²SCAN", "starting_structure": "a calculated one from the Alexandria database"}, "values": {"bulk_modulus_GPa": 36.4, "shear_modulus_GPa": 27.6, "young_modulus_GPa": 66.0, "poisson_ratio": 0.2, "elastically_stable": true, "elastic_constants_GPa": {"C11": 62.6, "C12": 6.0, "C13": 26.8, "C22": 84.5, "C23": 21.2, "C33": 77.9, "C44": 21.1, "C55": 50.5, "C66": 19.2}, "density_g_per_cm3": 7.0, "hydrostatic_bulk_modulus_GPa": 35.8, "bulk_modulus_bounds_GPa": [35.8, 37.0], "shear_modulus_bounds_GPa": [25.6, 29.6], "universal_anisotropy_index": 0.81, "bulk_over_shear_modulus": 1.32, "young_moduli_along_x_y_z_GPa": [53.4, 78.7, 62.3], "linear_compressibilities_along_x_y_z_per_TPa": [12.5, 9.45, 5.96], "longitudinal_sound_speed_km_per_s": 3.23, "transverse_sound_speed_km_per_s": 1.98, "mean_sound_speed_km_per_s": 2.19, "debye_temperature_K": 279, "minimum_lattice_thermal_conductivity_W_per_m_K": 0.74}, "ground_state": {"method": "r²SCAN", "program": "dft", "energy_above_hull_meV_per_atom": 45, "magnetic_order": "none"}, "notes_on_the_results": {"notes": ["The remaining notes are on the crystal's structure and ground state.", "Another structure of this formula, a measured one (COD 7209481) in space group P2_1/c, lies 45 meV per atom below the crystal.", "Without spin–orbit coupling, a wide gap in r²SCAN of an oxide of Bi is typically within about 10% of the measured edge of absorption."]}, "run_times": {"this_property": ["r²SCAN relaxation in a fixed cell for the elastic constants, 7 runs (20 atoms, 72 k-points): from 21 s (4 steps) to 49 s (7 steps) on 16 vCPUs (Intel Xeon), summing to 4.6 min."]}}